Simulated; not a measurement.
{"formula": "Zr5Ni2Rh", "space_group": "I4/mcm", "property": "electric field gradients and quadrupole couplings", "method": {"name": "r²SCAN", "program": "our DFT code", "known_error": "In our tests on 74 crystals, 83 quadrupole couplings of various elements lay typically 10% from the measured ones, and within 25% four times in five, though small ones can be far off."}, "notes": ["The gradients are for atoms at rest. Vzz is the tensor's principal value of largest size. A coupling is the size of eQVzz/h, for the isotope's tabulated quadrupole moment Q (Stone, IAEA, INDC(NDS)-0833, 2021). A site's number counts its element's sites in the structure's order.", "The gradient at Ni is less sure than the known error says. In our repeats of gradients over 0.3 × 10²¹ V/m² that passed our other checks, our DFT code's and VASP's sizes differed by over a quarter at 17 of 48 sites of Ni and 12 of 44 of Ir, against 4% of all others."], "caution": "Some of these results are doubtful; see the notes after them.", "structure": {"cell": {"a": 6.536, "c": 13.929}, "sites": [["Zr", "4c", 0, 0, 0], ["Zr", "16l", 0.1691, 0.6691, 0.15], ["Ni", "8h", 0.3716, 0.8716, 0], ["Rh", "4a", 0, 0, 0.25]], "relaxed_in": "r²SCAN", "starting_structure": "a calculated one from the Alexandria database"}, "values": {"sites": {"Zr1": {"Vzz_1e21_V_per_m2": 3.58, "asymmetry": 0.0, "isotope": "91Zr", "quadrupole_coupling_size_MHz": 15.2, "highest_NQR_line_MHz": 4.57}, "Zr2": {"Vzz_1e21_V_per_m2": 4.05, "asymmetry": 0.15, "isotope": "91Zr", "quadrupole_coupling_size_MHz": 17.2, "highest_NQR_line_MHz": 5.14}, "Ni": {"Vzz_1e21_V_per_m2": 5.5, "asymmetry": 0.4, "Vzz_axis": "at right angles to c", "isotope": "61Ni", "quadrupole_coupling_size_MHz": 21.5, "highest_NQR_line_MHz": 11.0}, "Rh": {"Vzz_1e21_V_per_m2": -4.8, "asymmetry": 0.0}}}, "ground_state": {"method": "r²SCAN", "program": "our DFT code", "energy_above_hull_meV_per_atom": 44, "magnetic_order": "none"}, "notes_on_the_results": {"notes": ["By Löwdin's projections, Ni's d orbitals hold 8.80 electrons, and dxy + dx²−y² − (dxz + dyz)/2 − dz² is +0.02, with z along the axis of Vzz. These counts move charge from anions to cations, so they compare only between sites with like neighbours, and to about 0.03 electron. A positive imbalance makes Vzz more positive, but uneven p orbitals, which aren't counted, often outweigh it.", "At Zr1, Zr2 and Rh, a coarser mesh of k-points may change the gradient by up to a quarter, or by 0.04 × 10²¹ V/m² where it is small."]}, "run_times": {"this_property": ["Our DFT code, r²SCAN single point with electric field gradients (16 atoms, 600 k-points): 17 s on 16 vCPUs (AMD EPYC).", "Our DFT code, r²SCAN single point with electric field gradients (16 atoms, 288 k-points): 33 s on 4 vCPUs (Intel Xeon).", "Our DFT code, r²SCAN single point (16 atoms, 288 k-points): 39 s on 4 vCPUs (Intel Xeon).", "Together these used 9.3 vCPU-minutes."]}}